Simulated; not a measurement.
{"fragment": "Cp", "formula": "C5H5", "covered_by": "Si*, 18 in the cell, or 15.4 a nm²", "abbreviations": {"Cp": "cyclopentadienyl, C5H5"}, "face": "CoSi(100)", "about": "Part of a network of reactions for the thermal atomic layer deposition of CoSi on itself. The slab was cut from the crystal at rev-vdW-DF2's lattice (a = 4.419 Å), and is 7.5 Å thick, with its lowest 50% of atoms held and Co and Si outermost. In rev-vdW-DF2 it had the lowest surface energy, by only 1 to 3%, of 29 endings of 6 low-index faces that aren't polar, each in its smallest cell, at chemical potentials midway between those of the film's equilibria with its two neighbouring solids. In rev-vdW-DF2's tests of this slab with Cl, CO and an adatom, a finer k-mesh than the energies' moved an energy of adsorption by up to 0.008 eV (0.5%), a wider cell (where the site was the same) by 0.005 eV (0.3%), and more held layers by 0.01 eV (0.7%), where the percentages are of those energies' mean size. The clean slab has no moment in rev-vdW-DF2, but r²SCAN+rVV10 has a magnetic state that is 20 meV an atom lower, which isn't used.", "method": "Plane-wave PAW DFT in our DFT code. rev-vdW-DF2 made the structures and vibrations, from starts that learned potentials proposed, and r²SCAN+rVV10, optB88-vdW and RPBE are single points on those structures. optB88-vdW is close kin to rev-vdW-DF2, so their agreement shows little. RPBE has no dispersion, so it binds large fragments too weakly, to the slab and to each other. A star marks what is adsorbed. Energies are electronic, with no zero-point energy unless they say so. PET-MAD ran with D3 dispersion. The slab is Co48Si48, with its lowest 48 atoms held, in a cell of 1.17 nm² by 25 Å, with a dipole correction. Its k-mesh is 2×2 shifted for structures and 3×3 for energies, which are extrapolated from a Gaussian smearing of 0.2 eV. Each energy had a search for lower electronic states. rev-vdW-DF2's also tested for a magnet, and the other methods have spin only where it found one. In a bond or a structure the slab's atoms are marked (s) and the layer's (l), and z is from the slab's highest atom under the layer alone. Atoms count as bonded within 1.22 times the sum of their covalent radii plus 0.1 Å, and hollows of different stacking aren't told apart. Wavenumbers are with the slab held still, so by the reduced mass the stretch of a bond to one of its atoms is too low, by up to about half where that atom is much the lighter. The layer is held still too, so the stretch of a heavy atom's bond to one of its light atoms can be several times too low. The layer serves as the surface. Its atoms stay near their places in the lowest arrangement found in which all touch the slab, and none of the slab's moves by over about 1.8 Å. Each energy is taken against that layer alone. Whatever the equation names is added to the whole layer. Whether such a layer would form, or last at a process's temperature, isn't tested here.", "the_layer_alone_in_rev-vdW-DF2": {"copies_by_their_bonds": {"Si to 1 Co and 1 Si": 10, "Si to 1 Co and 2 Si": 2, "Si to 2 Co and 2 Si": 2, "Si to 2 Co and 3 Si": 2, "Si to 2 Co and 1 Si": 1, "Si to 1 Co": 1}, "contacts_of_bonding_length_between_copies": {"Si–Si": 27}}, "known_errors": ["Against 9 binding energies of H, O and small molecules on Ru, Rh and Ir, derived from measurements, the mean absolute error was 0.33 eV (29% of the mean size) in rev-vdW-DF2, 0.49 (43%) in r²SCAN+rVV10, 0.33 (29%) in optB88-vdW and 0.29 (25%) in RPBE. In rev-vdW-DF2, all of them were too strong. RPBE's error is mostly that of NH₃ and two alkanes, which it binds too weakly or not at all. In rev-vdW-DF2, 7 differences between them of over 0.2 eV (0.61 on average) were 25% off, and 100% had the right sign. So rev-vdW-DF2 missed our pass mark (0.2 eV and 25%, with differences under 50% off and 85% right in sign). Trends between faces are barely tested. No measured case had a halogen, a precursor or a large ligand, or was on Mo or a compound.", "That check is of clean faces. Among spectators only two values were checked, water's binding among O on Ru and CO's barrier to burning among O on Rh (with 0.44 of a layer, against the measured 0.5), and the mean absolute error was 0.18 eV (20% of the mean size) in rev-vdW-DF2, 0.33 (37%) in r²SCAN+rVV10, 0.18 (21%) in optB88-vdW and 0.27 (30%) in RPBE. These are too few for a pass.", "A lower arrangement may exist. A fragment that is no step's reactant has seldom had such a start.", "Of 161 random states and tops on covered faces, a search twice as long from another seed found one lower by over 0.1 eV for 29 (18%), by 1.12 eV at most, and only a higher one for 25. It found one for 1 of the 2 that had none.", "In 14 random cases with no spin in the narrower cells, VASP's r²SCAN+rVV10 gave the saddles' heights over their two ends within 0.008 eV of this program's on average (1.0% of their mean size), and 0.04 eV at worst."], "search": "The learned potential PET-MAD relaxed 112 starts, and then 96 changes to the lowest. Another learned potential relaxed the lowest again, with more starts. DFT relaxed 6 of the proposed structures. The given state is from one that was taken from the path of a step.", "reaction": "5 CH4(g) → (Cp)* + 7.5 H2(g)", "its_energy_eV": {"covered": {"rev-vdW-DF2": 4.49, "r²SCAN+rVV10": 5.07, "optB88-vdW": 4.4, "RPBE": 5.99, "range": "1.59 eV, 32% of their mean size (0.67 eV without RPBE)", "signs": "agree"}, "clean": {"rev-vdW-DF2": 4.79, "r²SCAN+rVV10": 5.42, "optB88-vdW": 4.78, "RPBE": 6.36}}, "rise_from_the_clean_face_eV": {"rev-vdW-DF2": -0.3, "r²SCAN+rVV10": -0.35, "optB88-vdW": -0.38, "RPBE": -0.37, "range": "0.08 eV, 23% of their mean size (0.08 eV without RPBE)", "signs": "agree"}, "in_rev-vdW-DF2": {"bonded": "C to 1 Si (×3)", "bonded_on_the_clean_face": "C to 1 Si; C to 1 Co (×2)", "bonds_to_the_slab_Å": {"C3–Si(l)": [1.94], "C5–Si(l)": [1.95], "C7–Si(l)": [1.94]}, "own_bonds_Å": {"C1–C3": 1.5, "C3–C5": 1.57, "C5–C7": 1.56, "C1–C9": 1.34, "C7–C9": 1.5}, "bader_charge_e": -1.75, "bader_charges_e": {"C1": -0.05, "C3": -0.58, "C5": -0.6, "C7": -0.59, "C9": -0.05}, "work_function_eV": {"the_layer_alone": 4.58, "with_it": 4.13}, "structure_Å": "C1 0.00 0.00 5.09; H2 0.87 -0.10 5.75; C3 -0.57 -1.15 4.33; H4 -0.73 -2.06 4.93; C5 -1.91 -0.59 3.74; H6 -2.73 -0.91 4.41; C7 -1.74 0.96 3.83; H8 -2.68 1.46 4.12; C9 -0.63 1.15 4.81; H10 -0.35 2.13 5.20; Si(l) 0.58 -1.66 2.85; Si(l) -2.52 -1.06 1.95; Si(l) -1.34 1.69 2.07"}, "doubts": ["Some of these results are doubtful; see the notes after them."], "notes_on_the_results": {"doubts": ["(Cp)* moves distant atoms of the slab or the layer by up to 1.28 Å, so its energy may include a change of the face itself."]}, "run_times": ["a search for a fragment's layers with the learned potential PET-MAD (120 atoms): 4,148 s on 16 vCPUs (AMD EPYC).", "anneals by molecular dynamics, and relaxations with a learned potential, and not DFT (114 atoms): 152 s on one shared H100.", "relaxations with a learned potential, and not DFT, 2 runs (114 to 124 atoms): 2 to 32 s each on one shared H100.", "rev-vdW-DF2 relaxation of a slab in our DFT code, 11 runs (114 to 124 atoms): 42 to 217 s each on 16 vCPUs (AMD EPYC, Intel Xeon).", "rev-vdW-DF2 single point on a slab in our DFT code, with a search for lower electronic states, 4 runs (114 to 124 atoms): 40 to 974 s each on 16 vCPUs (AMD EPYC, Intel Xeon).", "a search for a fragment's poses with the learned potential PET-MAD (124 atoms): 1,240 s on 16 vCPUs (AMD EPYC).", "r²SCAN+rVV10 single point on a slab in our DFT code, with a search for lower electronic states, 2 runs (114 to 124 atoms): 251 to 385 s each on 16 vCPUs (Intel Xeon).", "optB88-vdW single point on a slab in our DFT code, with a search for lower electronic states, 2 runs (114 to 124 atoms): 134 to 145 s each on 16 vCPUs (Intel Xeon).", "RPBE single point on a slab in our DFT code, with a search for lower electronic states, 2 runs (114 to 124 atoms): 45 to 122 s each on 16 vCPUs (Intel Xeon).", "rev-vdW-DF2 force constants of an adsorbate by finite differences in our DFT code, 2 runs (124 atoms): 537 to 723 s each on 16 vCPUs (AMD EPYC)."]}